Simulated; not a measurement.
{"formula": "Sc2Ti3Ga4", "space_group": "P2_1/c", "property": "electric field gradients and quadrupole couplings", "method": {"name": "r²SCAN", "program": "dft", "known_error": "In our tests on 74 crystals, none a known magnet or with a U, 83 quadrupole couplings lay typically 10% from the measured ones, but small ones can be far off, and in four salts with nearly degenerate d orbitals Fe's Mössbauer splittings were mostly 1.6 to 3 times too large."}, "notes": ["The gradients are for atoms at rest. Vzz is the tensor's principal value of largest size. A coupling is the size of eQVzz/h, for the isotope's tabulated quadrupole moment Q (Stone, IAEA, INDC(NDS)-0833, 2021). A site's number counts its element's sites in the structure's order.", "The gradients are those of the magnetic state, whose order, uneven filling of the orbitals or slight distortion can give a site a gradient or an asymmetry that the structure's symmetry forbids. Where it makes a site's atoms differ, the largest is given. An NQR line leaves out the hyperfine field of that order, which would split it.", "The remaining notes are on the crystal's structure and ground state.", "r²SCAN can give a metal moments that are too large, or that the real one lacks, and can choose the wrong order."], "caution": "Some of these results are doubtful; see the notes after them.", "structure": {"cell": {"a": 7.068, "b": 7.055, "c": 6.826, "beta": 108.82}, "sites": [["Sc", "4e", 0.3099, 0.1703, 0.4343], ["Ti", "2a", 0, 0, 0], ["Ti", "4e", 0.2466, 0.6805, 0.2537], ["Ga", "4e", 0.0114, 0.1269, 0.6316], ["Ga", "4e", 0.4226, 0.535, 0.6418]], "relaxed_in": "r²SCAN", "starting_structure": "a calculated one from the Alexandria database"}, "values": {"sites": {"Sc": {"Vzz_1e21_V_per_m2": -1.04, "asymmetry": 1.0, "isotope": "45Sc", "quadrupole_coupling_size_MHz": 5.55, "highest_NQR_line_MHz": 1.06}, "Ti1": {"Vzz_1e21_V_per_m2": 2.08, "asymmetry": 0.52, "isotope": "49Ti", "quadrupole_coupling_size_MHz": 12.4, "highest_NQR_line_MHz": 2.59}, "Ti2": {"Vzz_1e21_V_per_m2": 1.33, "asymmetry": 0.79, "isotope": "49Ti", "quadrupole_coupling_size_MHz": 7.95, "highest_NQR_line_MHz": 1.59}, "Ga1": {"Vzz_1e21_V_per_m2": 4.19, "asymmetry": 0.9, "Vzz_axis": "at 35° to its shortest bond (to Ga)", "isotope": "69Ga", "quadrupole_coupling_size_MHz": 17.3, "highest_NQR_line_MHz": 9.77}, "Ga2": {"Vzz_1e21_V_per_m2": -4.3, "asymmetry": 0.14, "Vzz_axis": "at 75° to its shortest bond (to Ga)", "isotope": "69Ga", "quadrupole_coupling_size_MHz": 17.8, "highest_NQR_line_MHz": 8.92}}}, "ground_state": {"method": "r²SCAN", "program": "dft", "energy_above_hull_meV_per_atom": 8, "magnetic_order": "ferromagnetic"}, "notes_on_the_results": {"notes": ["By Löwdin's projections, Ga1's p orbital along the axis of Vzz holds 0.87 electrons, and the two across it 0.95 each on average; Ga2's p orbital along the axis of Vzz holds 0.97 electrons, and the two across it 0.89 each on average. These counts move charge from anions to cations, so they compare only between sites with like neighbours, and to about 0.03 electron. In our tests an imbalance of under 0.2 electron followed the gradient poorly.", "At Sc, Ti1 and Ti2, a coarser mesh of k-points may change the gradient by up to a quarter, or by 0.04 × 10²¹ V/m² where it is small.", "Where the asymmetry is near 1, Vzz's sign and axis say little."]}, "run_times": {"this_property": ["r²SCAN single point with electric field gradients, 2 runs (18 atoms, spin-polarised): 82 s (280 k-points) and 2.9 min (576 k-points) on 16 vCPUs (AMD EPYC).", "r²SCAN single point (18 atoms, 288 k-points, spin-polarised): 1.8 min on 16 vCPUs (AMD EPYC).", "Together these used 97 vCPU-minutes."]}}